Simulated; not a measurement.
{"formula": "NaScSnCl6", "space_group": "P-31c", "property": "relaxed structure and formation energy", "method": {"name": "r²SCAN+rVV10", "program": "dft"}, "notes": ["A learned potential took the relaxation's first steps, and DFT finished it. No distortion of lower symmetry was looked for, except any that an order of spins or orbitals brings, so the crystal may be unstable against one.", "The values with spin–orbit coupling rest on a further run, with no atom moved. All the others leave it out.", "The hull is built from a list of measured and predicted phases of these elements, in the same method. Most of those were relaxed by a learned potential and then loosely by DFT, which in a few left the potential's cell as it was.", "In our tests the cohesive energies of 22 transition metals missed by 0.4 eV per atom on average, and a compound carries its elements' errors in proportion.", "Through its 6 Cl, Na shares edges with 3 Sc, and corners with 6 Sn. Through its 6 Cl, Sc shares edges with 3 Na, and corners with 6 Sn. Through its 6 Cl, Sn shares corners with 6 Na and 6 Sc.", "Our list of phases has no other structure of this formula, so none was compared.", "The gap of a halide in r²SCAN+rVV10 is typically 25 to 35% too narrow, by our tests."], "values": {"formation_energy_eV_per_atom": -1.973, "energy_above_hull_meV_per_atom": 29, "cohesive_energy_eV_per_atom": 3.83, "band_gap_eV": 2.7, "gap_is_direct": false, "least_direct_gap_eV": 2.93, "density_g_per_cm3": 2.84, "volume_Å3_per_atom": 25.93, "magnetic_order": "none", "formation_energy_with_spin_orbit_eV_per_atom": -1.969, "band_gap_with_spin_orbit_eV": 2.69, "least_direct_gap_with_spin_orbit_eV": 2.88, "dimensions_of_bonding": 3, "is_polar": false, "nearest_neighbours_Å": {"Sc–Cl": 2.49, "Na–Cl": 2.73, "Sn–Cl": 2.84}, "neighbours": {"Na": "6 Cl at 2.73 Å [NaCl₆ octahedron, angles 79 to 95°]", "Sc": "6 Cl at 2.49 Å [ScCl₆ octahedron]", "Sn": "6 Cl at 2.84 Å [SnCl₆ octahedron, angles 87 to 93°]", "Cl": "1 Sc at 2.49 Å, 1 Na at 2.73 Å and 1 Sn at 2.84 Å"}, "shortest_distances_of_other_pairs_Å": {"Na–Sc": 3.89}, "lowest_mixture_of_other_formulas": [{"formula": "NaSn2Cl5", "space_group": "Pnnm", "share_of_atoms": 0.444, "formation_energy_eV_per_atom": -1.456, "structure_is_from": "the Materials Project"}, {"formula": "ScCl3", "space_group": "R-3", "share_of_atoms": 0.37, "formation_energy_eV_per_atom": -2.51, "structure_is_from": "the Materials Project"}, {"formula": "Na3ScCl6", "space_group": "P2_1/c", "share_of_atoms": 0.185, "formation_energy_eV_per_atom": -2.299, "structure_is_from": "the Materials Project"}], "energy_above_that_mixture_meV_per_atom": 29}, "structure": {"cell": {"a": 6.73, "c": 11.902}, "sites": [["Na", "2c", "1/3", "2/3", 0.25], ["Sc", "2d", "2/3", "1/3", 0.25], ["Sn", "2b", 0, 0, 0], ["Cl", "12i", 0.0269, 0.3667, 0.6295]], "relaxed_in": "r²SCAN+rVV10", "before_relaxation": {"source": "a calculated one from the Alexandria database", "space_group": "P-31c", "cell": {"a": 6.85, "c": 12.124}, "sites": [["Na", "2c", "1/3", "2/3", 0.25], ["Sc", "2d", "2/3", "1/3", 0.25], ["Sn", "2b", 0, 0, 0], ["Cl", "12i", 0.0324, 0.3664, 0.6311]]}}, "notes_on_the_results": {"notes": ["The formation energy is relative to bcc Na, hcp Sc (ferromagnetic in r²SCAN+rVV10, unlike the real metal; the moments lower that metal by about 40 meV per Sc atom), grey Sn and Cl₂ molecules.", "No moments survive from a start with parallel spins.", "The band gap is indirect, from Γ to M. The least direct gap lies at Γ."], "on_the_method": {"known_error": "On compounds with a large volume per atom in our tests, it missed measured formation enthalpies by 0.06 eV per atom and volumes by 1.7% on average. Its competing phases and elements may have used any of our builds. Put on one zero, their energies agreed within 0.13 meV per atom in nine of ten, but about one magnetic run in fifty ended in another state."}}, "run_times": {"relaxation_and_ground_state": ["The learned potential PET-MAD, first guess at the structure, which DFT may not use (18 atoms): 19 s on 4 vCPUs (Intel Xeon).", "r²SCAN+rVV10 single point, 2 runs (18 atoms): 15 s (18 k-points) and 32 s (32 k-points, spin-polarised) on 4 vCPUs (Intel Xeon).", "r²SCAN+rVV10 single point (18 atoms, 144 k-points): 8 s on 16 vCPUs (Intel Xeon).", "r²SCAN+rVV10 relaxation (18 atoms, 32 k-points, 6 steps): 11 s on 16 vCPUs (Intel Xeon).", "r²SCAN+rVV10 single point with band energies (18 atoms, 32 k-points, bands at 24 k-points): 13 s on 16 vCPUs (Intel Xeon).", "r²SCAN+rVV10 single point with band energies (18 atoms, 32 k-points, bands at 9 k-points): 24 s on 4 vCPUs (Intel Xeon).", "r²SCAN+rVV10+SOC single point with band energies (18 atoms, 18 k-points, bands at 9 k-points): 20 s on 16 vCPUs (Intel Xeon).", "Together these used 20 vCPU-minutes."]}}